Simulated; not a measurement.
{"formula": "Y2CoIn", "space_group": "P4/mmm", "property": "Bader charges", "method": {"name": "r²SCAN, with Bader's analysis of the density", "program": "our DFT code", "known_error": "In our tests on over 100 crystals, our DFT code's and VASP's mean charges of an element differed by 0.01 e in the median, and by about 0.3 e at most, in perchlorates, where our DFT code's match a calculation with all the electrons."}, "notes": ["A Bader charge is not an oxidation state: in a salt it's usually smaller, and in an alloy it also counts how the atoms share the space.", "Our own script averages the atoms' charges, and gives any maximum of the density on a bond between two like atoms of a non-metal or metalloid to those atoms.", "Electrons between the atoms, as in an electride, count as an atom's unless the density has a maximum there.", "The remaining notes are on the crystal's structure and ground state.", "r²SCAN puts the magnetic metals Cr, Fe and Co too low in energy beside many of their compounds, so one that has been made can seem unstable, most of all where that element is among its competing phases.", "r²SCAN can give a metal moments that are too large, or that the real one lacks, and can choose the wrong order."], "values": {"mean_charges_e": {"Y": 1.45, "Co": -1.59, "In": -1.31}, "mean_basin_volumes_Å3": {"Y": 17.1, "Co": 25.4, "In": 33.2}}, "structure": {"cell": {"a": 3.518, "c": 7.503}, "sites": [["Y", "2g", 0, 0, 0.2182], ["Co", "1c", 0.5, 0.5, 0], ["In", "1d", 0.5, 0.5, 0.5]], "relaxed_in": "r²SCAN", "starting_structure": "a calculated one from the Alexandria database"}, "ground_state": {"method": "r²SCAN", "program": "our DFT code", "energy_above_hull_meV_per_atom": 25, "magnetic_order": "ferromagnetic"}, "run_times": {"this_property": ["Our DFT code, r²SCAN single point with Bader charges (4 atoms, 2,352 k-points, spin-polarised): 63 s on 4 vCPUs (AMD EPYC)."]}}